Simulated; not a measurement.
{"formula": "RbUO2(NO3)3", "space_group": "R-3c", "property": "effective masses", "method": {"name": "r²SCAN without spin–orbit coupling or phonons, as the bare bands' conductivity masses, averaged over each edge's carriers at 300 K", "program": "The DFT code and BoltzTraP2 26.3.1"}, "notes": ["A carrier's mass is the harmonic mean over directions.", "The distance to the next band is the least at one k-point, among the states within 0.1 eV of the edge.", "A density-of-states mass gives the effective density of states at 300 K, and can lie under the conductivity mass where a band isn't parabolic.", "Values are capped at 50 mₑ. A heavier mass is only rough, and the interpolation's noise can make it far too light.", "In reality an actinide's 5f bands are much changed by spin–orbit coupling and by correlation, which are left out, so the figures for any edge that is made of them are only a rough guide.", "Coordinates of k are in the reciprocal axes of the conventional cell.", "The remaining notes are on the crystal's structure and ground state.", "Where empty 5f levels set the gap, that in r²SCAN can be far narrower than a hybrid functional's, and we haven't tested it against measurement.", "With spin–orbit coupling a gap in r²SCAN is usually too narrow, so it needn't be nearer the real one than the gap without."], "caution": "Some of these results are doubtful; see the notes after them.", "values": {"electron_mass_mₑ": "over 50", "electron_masses_by_direction_mₑ": {"in the ab plane": "over 50", "along c": "over 50"}, "electron_density_of_states_mass_mₑ": "over 50", "conduction_bottom_at": "zone-boundary point k = (0.5, 0, 0.5)", "distance_to_the_next_conduction_band_eV": 0.0, "hole_mass_mₑ": 33, "hole_masses_by_direction_mₑ": {"in the ab plane": 46, "along c": 21}, "hole_density_of_states_mass_mₑ": 22, "effective_density_of_valence_states_at_300_K_per_cm3": 2.6e+21, "valence_top_at": "Γ", "distance_to_the_next_valence_band_eV": 0.0}, "structure": {"cell": {"a": 9.425, "c": 18.851}, "sites": [["Rb", "6b", 0, 0, 0], ["U", "6a", 0, 0, 0.25], ["N", "18e", 0.3096, 0, 0.25], ["O", "12c", 0, 0, 0.1563], ["O", "18e", 0.4381, 0, 0.25], ["O", "36f", 0.0302, 0.4951, 0.911]], "relaxed_in": "r²SCAN", "starting_structure": "a measured one from the Crystallography Open Database"}, "ground_state": {"method": "r²SCAN", "program": "dft", "energy_above_hull_meV_per_atom": 0, "magnetic_order": "none"}, "notes_on_the_results": {"notes": ["The conduction band comes within 0.02 eV of its bottom at Γ too.", "Electrons, whose edge lies at the zone-boundary point k = (0.5, 0, 0.5): 7700 mₑ in the ab plane and 11000 along c, with a harmonic mean of 8600. Their band comes within 0.02 eV of that edge at Γ, where the gap counts as direct. Their density-of-states mass, with all bands and valleys, is 52 mₑ. Two bands meet at the edge, to within 5 meV.", "The interpolation failed our checks on a uniform k-mesh of 125 points, so these masses are from one of 343, with any finer points near the band edges."], "on_the_method": {"known_error": "We have no test on bands as narrow as its electrons' and holes', whose masses depend strongly on the functional, and whose real carriers often hop as small polarons."}}, "run_times": {"this_property": ["r²SCAN single point with band energies, 9 runs (32 atoms, 3×3×3 k-mesh): from 11 s (bands at 19 k-points) to 58 s (bands at 320 k-points) on 16 vCPUs (AMD EPYC), summing to 4.5 min.", "r²SCAN single point with band energies, 2 runs (32 atoms, 3×3×3 k-mesh, bands at 1 k-point): 14 to 15 s each on 4 vCPUs (AMD EPYC).", "BoltzTraP2, band interpolation and Boltzmann transport, 2 runs (32 atoms, 14 bands): 5 s (26 irreducible k-points) and 6 s (261 irreducible k-points) on 4 vCPUs (Intel Xeon).", "Together these used 74 vCPU-minutes."]}}